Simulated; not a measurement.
{"material": "W(110) on B-ended W₂B(001) (CuAl₂ structure)", "family": "metal films on borides", "design": {"metal": "W(110)", "substrate": "W2B(001):B"}, "interface": "W(110) on B-ended W₂B(001) (CuAl₂ structure)", "metal_structure": "bcc", "model": "A clean film on a clean face, at 0 K. It is strained to a common cell with at least six of its atoms to a layer, and never to a smaller one or a multiple of that, even where the two lattices match, so it usually meets the face at many different sites. The work of adhesion is the work to part them, or twice the metal's surface energy if that is less. The contact angle follows from it by the Young–Dupré equation.", "method": "r²SCAN+rVV10 with PAW at 450 eV, in the DFT code. The learned potential PET-MAD searched for the face's reconstruction and the film's placing, and DFT relaxed the lowest that it found, with the ceramic's lower half held and the film's outer layers rigid. There is no dipole correction. Each material's crystal and surface energy, and an insulator's band edges, were calculated once beforehand, and aren't among this design's timed runs.", "check_against_measurements": {"summary": "The work of adhesion was compared with published wetting, mostly read at second hand (Samsonov 1973, Passerone 2006 and 2007, and others). Nearly all is of liquid drops, whose works were divided by 0.78, the median ratio of the liquids' measured tensions to the calculated surface energies. On 18 pairs, changes were 1.21 J/m² off, against 1.36 for predicting none. All 18 were calculated to wet fully, though 13 were measured at over 90°, perhaps on oxidised faces. Each value is then twice the metal's surface energy, whatever the substrate. With one disputed pair, Cu on TiB₂, the method is no better than predicting no change. The height is unchecked. Those pairs are all on TiB₂, ZrB₂ and HfB₂, so the other borides are unchecked, as are films of Sb, Bi and compounds.", "properties": {"work of adhesion": {"bar": "missed, with an error in a change of 1.21 J/m² where at most 0.45 was allowed, and 55% of signs right where 80% were needed", "least_change_taken_as_resolved": "1.3 J/m²"}}}, "warnings": ["This face's ending names its highest atoms, or an ionic crystal's highest cation, which needn't make up its whole outer plane."], "work_of_adhesion_J_per_m2": 5.65, "work_to_part_J_per_m2": 5.65, "work_to_part_before_sides_relax_J_per_m2": 6.1, "work_to_part_by_PET_MAD_J_per_m2": 5.12, "contact_angle_degrees": 64, "metal_surface_energy_J_per_m2": 3.91, "ceramic_surface_energy_mean_of_both_faces_J_per_m2": 3.58, "first_layer_above_highest_ceramic_atom_angstrom": 1.51, "first_layer_to_nearest_ceramic_atom": {"W–W": {"least_angstrom": 2.75, "mean_angstrom": 2.87}, "W–B": {"least_angstrom": 2.07, "mean_angstrom": 2.29}}, "in_the_top_angstrom_of_a_cell_of_the_bare_face": "2 B and 4 W", "area_angstrom2": 61.6, "film_principal_strains": [0.0138, -0.0442], "angle_as_laid_between_film_shortest_in_plane_bond_and_face_shortest_repeat_degrees": 26.6, "k_mesh": [3, 3, 1], "crystals": ["W₂B is indexed in I4/mcm, with a = 5.551 Å, c = 4.748 Å, as DFT relaxed it. It started from the Crystallography Open Database's entry 1511333, which PET-MAD relaxed first."], "structure_relaxed_by_PET_MAD": {"cell_angstrom": [[5.551, 5.551, 0.0], [-5.551, 5.551, 0.0], [0.0, 0.0, 27.375]], "elements": ["W", "W", "W", "W", "W", "W", "W", "W", "B", "B", "B", "B", "W", "W", "W", "W", "W", "W", "W", "W", "B", "B", "B", "B", "W", "W", "W", "W", "W", "W", "W", "W", "B", "B", "B", "B", "W", "W", "W", "W", "W", "W", "W", "W", "B", "B", "B", "B", "W", "W", "W", "W", "W", "W", "W", "W", "W", "W", "W", "W", "W", "W", "W", "W", "W", "W", "W", "W", "W", "W", "W", "W", "W", "W", "W", "W", "W", "W", "W", "W", "W", "W", "W", "W"], "positions_angstrom": [[-1.029, 7.456, 5.502], [-1.029, 1.905, 5.502], [1.036, 3.651, 5.5], [1.036, 9.202, 5.5], [-3.649, 6.588, 5.5], [1.902, 6.588, 5.5], [3.643, 4.522, 5.502], [-1.908, 4.522, 5.502], [2.777, 2.777, 6.728], [-2.774, 2.777, 6.728], [0.0, 0.002, 6.361], [0.0, 5.552, 6.361], [1.798, 4.615, 7.799], [-3.752, 4.615, 7.799], [-1.795, 6.488, 7.797], [3.756, 6.488, 7.797], [-0.937, 9.304, 7.798], [-0.937, 3.754, 7.798], [0.937, 1.797, 7.798], [0.937, 7.348, 7.798], [0.0, 0.0, 9.002], [-0.0, 5.551, 9.002], [2.775, 2.775, 9.002], [-2.775, 2.775, 9.002], [-0.94, 7.404, 10.191], [-0.936, 1.82, 10.191], [0.936, 3.7, 10.189], [0.934, 9.283, 10.191], [-3.708, 6.497, 10.201], [1.833, 6.477, 10.179], [3.709, 4.61, 10.203], [-1.832, 4.63, 10.182], [2.776, 2.777, 11.454], [2.777, 8.328, 11.268], [-5.55, 5.552, 11.455], [0.001, 5.552, 11.362], [1.81, 4.615, 12.573], [-3.674, 4.659, 12.652], [-1.814, 6.49, 12.572], [3.671, 6.448, 12.65], [-0.904, 9.236, 12.554], [-0.943, 3.728, 12.58], [0.907, 1.869, 12.556], [0.946, 7.378, 12.579], [-0.002, 0.002, 13.369], [-0.001, 5.553, 13.58], [-2.775, 8.33, 13.375], [-2.778, 2.779, 12.953], [2.154, 12.578, 15.086], [0.818, 10.079, 15.172], [5.157, 13.178, 15.03], [0.392, 14.584, 15.032], [-0.818, 12.137, 15.171], [3.397, 15.188, 15.083], [3.95, 10.743, 15.141], [-2.777, 13.881, 15.032], [1.598, 17.019, 15.142], [3.683, 12.951, 17.344], [2.451, 10.467, 17.395], [1.213, 8.008, 17.377], [1.862, 14.813, 17.345], [0.627, 12.35, 17.396], [-0.632, 9.864, 17.394], [-0.002, 16.657, 17.38], [-1.218, 14.205, 17.377], [-2.457, 11.747, 17.395], [2.155, 12.65, 19.64], [0.922, 10.183, 19.64], [5.239, 13.267, 19.64], [0.305, 14.5, 19.64], [-0.929, 12.033, 19.64], [3.389, 15.117, 19.64], [4.005, 10.8, 19.64], [-2.779, 13.884, 19.64], [1.538, 16.967, 19.64], [3.697, 12.958, 21.875], [2.464, 10.491, 21.875], [1.23, 8.024, 21.875], [1.847, 14.809, 21.875], [0.613, 12.342, 21.875], [-0.62, 9.875, 21.875], [-0.003, 16.659, 21.875], [-1.237, 14.192, 21.875], [-2.47, 11.725, 21.875]]}, "structure_relaxed_by_DFT": {"cell_angstrom": [[5.551, 5.551, 0.0], [-5.551, 5.551, 0.0], [0.0, 0.0, 27.375]], "elements": ["W", "W", "W", "W", "W", "W", "W", "W", "B", "B", "B", "B", "W", "W", "W", "W", "W", "W", "W", "W", "B", "B", "B", "B", "W", "W", "W", "W", "W", "W", "W", "W", "B", "B", "B", "B", "W", "W", "W", "W", "W", "W", "W", "W", "B", "B", "B", "B", "W", "W", "W", "W", "W", "W", "W", "W", "W", "W", "W", "W", "W", "W", "W", "W", "W", "W", "W", "W", "W", "W", "W", "W", "W", "W", "W", "W", "W", "W", "W", "W", "W", "W", "W", "W"], "positions_angstrom": [[-1.029, 7.456, 5.502], [-1.029, 1.905, 5.502], [1.036, 3.651, 5.5], [1.036, 9.202, 5.5], [-3.649, 6.588, 5.5], [1.902, 6.588, 5.5], [3.643, 4.522, 5.502], [-1.908, 4.522, 5.502], [2.777, 2.777, 6.728], [-2.774, 2.777, 6.728], [0.0, 0.002, 6.361], [0.0, 5.552, 6.361], [1.798, 4.615, 7.799], [-3.752, 4.615, 7.799], [-1.795, 6.488, 7.797], [3.756, 6.488, 7.797], [-0.937, 9.304, 7.798], [-0.937, 3.754, 7.798], [0.937, 1.797, 7.798], [0.937, 7.348, 7.798], [0.0, 0.0, 9.002], [0.0, 5.551, 9.002], [2.775, 2.775, 9.002], [-2.775, 2.775, 9.002], [-0.946, 7.401, 10.194], [-0.945, 1.808, 10.19], [0.946, 3.701, 10.195], [0.945, 9.294, 10.191], [-3.715, 6.498, 10.197], [1.823, 6.492, 10.178], [3.715, 4.605, 10.197], [-1.823, 4.61, 10.178], [2.776, 2.776, 11.46], [2.776, 8.327, 11.29], [-5.551, 5.552, 11.443], [0.0, 5.551, 11.349], [1.808, 4.615, 12.569], [-3.682, 4.639, 12.604], [-1.808, 6.488, 12.569], [3.682, 6.464, 12.605], [-0.919, 9.248, 12.555], [-0.946, 3.734, 12.584], [0.92, 1.855, 12.556], [0.946, 7.369, 12.584], [-0.0, 0.0, 13.332], [0.0, 5.552, 13.6], [-2.774, 8.327, 13.386], [-2.775, 2.776, 13.0], [2.156, 12.593, 15.115], [0.838, 10.101, 15.148], [5.159, 13.188, 15.033], [0.392, 14.57, 15.033], [-0.837, 12.107, 15.148], [3.396, 15.165, 15.115], [3.965, 10.752, 15.157], [-2.776, 13.879, 15.07], [1.586, 17.006, 15.157], [3.694, 12.951, 17.357], [2.46, 10.469, 17.388], [1.216, 8.016, 17.368], [1.858, 14.808, 17.357], [0.627, 12.344, 17.38], [-0.627, 9.864, 17.38], [0.0, 16.655, 17.372], [-1.215, 14.192, 17.368], [-2.459, 11.739, 17.388], [2.159, 12.646, 19.635], [0.925, 10.179, 19.635], [5.243, 13.263, 19.635], [0.309, 14.496, 19.635], [-0.925, 12.029, 19.635], [3.392, 15.113, 19.635], [4.009, 10.796, 19.635], [-2.775, 13.88, 19.635], [1.542, 16.963, 19.635], [3.701, 12.954, 21.87], [2.467, 10.487, 21.87], [1.234, 8.02, 21.87], [1.851, 14.805, 21.87], [0.617, 12.338, 21.87], [-0.616, 9.871, 21.87], [0.0, 16.655, 21.87], [-1.233, 14.188, 21.87], [-2.467, 11.721, 21.87]]}, "notes_on_the_results": {"warnings": ["The ceramic's highest atom, from which the height is taken, is one B that stands 0.32 Å higher than the top of the bare face. It needn't have risen alone."]}, "run_times": ["search of a film's placings with PET-MAD (84 atoms): 74 s on 16 vCPUs (AMD EPYC).", "r²SCAN+rVV10 relaxation of a slab, 5 runs (36 to 84 atoms): 23 to 287 s each on 16 vCPUs (AMD EPYC, Intel Xeon)."]}